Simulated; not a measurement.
{"fragment": "Ni(EtCp)2", "formula": "NiC14H18", "covered_by": "Ni*, 36 in the cell, or 21.9 a nm²", "abbreviations": {"EtCp": "ethylcyclopentadienyl, C7H9"}, "face": "NiAl(110)", "about": "Part of a network of reactions for the thermal atomic layer deposition of NiAl on itself. The slab was cut from the crystal at rev-vdW-DF2's lattice (a = 2.881 Å), and is 6.2 Å thick, with its lowest 50% of atoms held and Al and Ni outermost. In rev-vdW-DF2 it had the lowest surface energy of 8 endings of 5 low-index faces that aren't polar, each in its smallest cell, at chemical potentials midway between those of the film's equilibria with its two neighbouring solids. In rev-vdW-DF2's tests of this slab with Cl, CO and an adatom, a finer k-mesh than the energies' moved an energy of adsorption by up to 0.02 eV (1.2%), a wider cell (where the site was the same) by 0.01 eV (1.1%), and more held layers by 0.04 eV (2.9%), where the percentages are of those energies' mean size.", "method": "Plane-wave PAW DFT in our DFT code. rev-vdW-DF2 made the structures and vibrations, from starts that learned potentials proposed, and r²SCAN+rVV10, optB88-vdW and RPBE are single points on those structures. optB88-vdW is close kin to rev-vdW-DF2, so their agreement shows little. RPBE has no dispersion, so it binds large fragments too weakly, to the slab and to each other. A star marks what is adsorbed. Energies are electronic, with no zero-point energy unless they say so. PET-MAD ran with D3 dispersion. The slab is Al56Ni56, with its lowest 56 atoms held, in a cell of 1.64 nm² by 27.5 Å, with a dipole correction. Its k-mesh is 2×2 shifted for structures and 3×3 for energies, which are extrapolated from a Gaussian smearing of 0.2 eV. Each energy had a search for lower electronic states. rev-vdW-DF2's also tested for a magnet, and the other methods have spin only where it found one. But r²SCAN+rVV10, which favours magnets, was tried with spin on this layer in any case. In a bond or a structure the slab's atoms are marked (s) and the layer's (l), and z is from the slab's highest atom under the layer alone. Atoms count as bonded within 1.22 times the sum of their covalent radii plus 0.1 Å, and hollows of different stacking aren't told apart. Wavenumbers are with the slab held still, so by the reduced mass the stretch of a bond to one of its atoms is too low, by up to about half where that atom is much the lighter. The layer is held still too, so the stretch of a heavy atom's bond to one of its light atoms can be several times too low. The layer serves as the surface. Its atoms stay near their places in the lowest arrangement found in which all touch the slab, and none of the slab's moves by over about 1.8 Å. Each energy is taken against that layer alone. Whatever the equation names is added to the whole layer. Whether such a layer would form, or last at a process's temperature, isn't tested here.", "the_layer_alone_in_rev-vdW-DF2": {"copies_by_their_bonds": {"Ni to 2 Al and 1 Ni": 16, "Ni to 2 Al and 2 Ni": 6, "Ni to 1 Al": 6, "Ni to 1 Al and 2 Ni": 4, "Ni to 1 Ni": 4}, "contacts_of_bonding_length_between_copies": {"Ni–Ni": 108}}, "known_errors": ["Against 9 binding energies of H, O and small molecules on Ru, Rh and Ir, derived from measurements, the mean absolute error was 0.33 eV (29% of the mean size) in rev-vdW-DF2, 0.49 (43%) in r²SCAN+rVV10, 0.33 (29%) in optB88-vdW and 0.29 (25%) in RPBE. In rev-vdW-DF2, all of them were too strong. RPBE's error is mostly that of NH₃ and two alkanes, which it binds too weakly or not at all. In rev-vdW-DF2, 7 differences between them of over 0.2 eV (0.61 on average) were 25% off, and 100% had the right sign. So rev-vdW-DF2 missed our pass mark (0.2 eV and 25%, with differences under 50% off and 85% right in sign). Trends between faces are barely tested. No measured case had a halogen, a precursor or a large ligand, or was on Mo or a compound.", "In all 26 whole reactions that were checked against tabulated enthalpies (of metal halides, carbonyls and RuO₄), all four methods put the way from the gaseous precursor to the film too far uphill, by a mean 1.6 to 1.9 eV a molecule (47% to 57% of the mean size). Their spread doesn't show this error, and how it's shared among the steps is unknown.", "That check is of clean faces. Among spectators only two values were checked, water's binding among O on Ru and CO's barrier to burning among O on Rh (with 0.44 of a layer, against the measured 0.5), and the mean absolute error was 0.18 eV (20% of the mean size) in rev-vdW-DF2, 0.33 (37%) in r²SCAN+rVV10, 0.18 (21%) in optB88-vdW and 0.27 (30%) in RPBE. These are too few for a pass.", "A lower arrangement may exist. A fragment that is no step's reactant has seldom had such a start.", "Of 161 random states and tops on covered faces, a search twice as long from another seed found one lower by over 0.1 eV for 29 (18%), by 1.12 eV at most, and only a higher one for 25. It found one for 1 of the 2 that had none.", "In 14 random cases with no spin in the narrower cells, VASP's r²SCAN+rVV10 gave the saddles' heights over their two ends within 0.008 eV of this program's on average (1.0% of their mean size), and 0.04 eV at worst."], "search": "The learned potential PET-MAD relaxed 112 starts, and then 96 changes to the lowest. The starts brought the free molecule down onto the layer, so a lower form may lie behind a barrier. Another learned potential relaxed the lowest again, with more starts. DFT relaxed 4 of the proposed structures.", "reaction": "Ni(EtCp)2(g) → Ni(EtCp)2*", "its_energy_eV": {"covered": {"rev-vdW-DF2": -2.4, "r²SCAN+rVV10": -2.18, "optB88-vdW": -2.42, "RPBE": -0.57, "range": "1.85 eV, 98% of their mean size (0.24 eV without RPBE)", "signs": "agree"}, "clean": {"rev-vdW-DF2": -1.04, "r²SCAN+rVV10": -1.03, "optB88-vdW": -1.14, "RPBE": 0.18}}, "rise_from_the_clean_face_eV": {"rev-vdW-DF2": -1.37, "r²SCAN+rVV10": -1.15, "optB88-vdW": -1.28, "RPBE": -0.74, "range": "0.63 eV, 56% of their mean size (0.22 eV without RPBE)", "signs": "agree"}, "in_rev-vdW-DF2": {"bonded": "C to 1 Ni (×4)", "bonded_on_the_clean_face": "no bond to the slab", "bonds_to_the_slab_Å": {"C10–Ni(l)": [2.12], "C12–Ni(l)": [2.02], "C14–Ni(l)": [2.02], "C16–Ni(l)": [2.13]}, "own_bonds_Å": {"C2–C6": 1.52, "Ni1–C9": 2.03, "C6–C9": 1.49, "Ni1–C10": 2.14, "C9–C10": 1.45, "Ni1–C12": 2.25, "C10–C12": 1.46, "Ni1–C14": 2.23, "C12–C14": 1.48, "Ni1–C16": 2.12, "C9–C16": 1.45, "C14–C16": 1.47, "C18–C22": 1.53, "Ni1–C25": 2.14, "C22–C25": 1.5, "Ni1–C26": 2.13, "C25–C26": 1.43, "Ni1–C28": 2.11, "C26–C28": 1.43, "Ni1–C30": 2.1, "C28–C30": 1.43, "Ni1–C32": 2.12, "C25–C32": 1.44, "C30–C32": 1.43}, "bader_charge_e": 0.21, "bader_charges_e": {"Ni1": 0.65, "C2": 0.03, "C6": 0.05, "C9": -0.07, "C10": -0.16, "C12": -0.14, "C14": -0.15, "C16": -0.16, "C18": 0.03, "C22": 0.07, "C25": -0.09, "C26": -0.11, "C28": -0.1, "C30": -0.1, "C32": -0.11}, "work_function_eV": {"the_layer_alone": 5.33, "with_it": 3.91}, "wavenumbers_cm-1": "28 31 37 50 55 76 80 90 95 125 140 157 185 217 221 242 252 260 285 299 316 347 404 407 415 426 490 560 569 605 625 741 749 760 772 775 780 793 800 813 833 843 865 874 884 937 956 968 971 1004 1009 1031 1032 1040 1041 1050 1055 1150 1184 1190 1216 1233 1248 1254 1268 1289 1295 1327 1335 1346 1361 1367 1387 1389 1410 1424 1441 1443 1448 1453 1459 2780 2911 2927 2949 2950 2952 2986 3010 3019 3022 3093 3107 3117 3128 3130 3135 3144 3153", "moment_of_the_cell_μB": {"the_layer_alone": 5.74, "with_it": 0}, "structure_Å": "Ni1 0.00 0.00 6.29; C2 1.37 3.46 5.64; H3 1.62 3.01 6.61; H4 2.21 3.27 4.95; H5 1.31 4.55 5.77; C6 0.06 2.92 5.08; H7 -0.13 3.39 4.09; H8 -0.80 3.21 5.71; C9 0.04 1.44 4.86; C10 1.18 0.59 4.60; H11 2.21 0.86 4.82; C12 0.70 -0.76 4.29; H13 1.29 -1.67 4.41; C14 -0.77 -0.72 4.33; H15 -1.40 -1.60 4.48; C16 -1.16 0.66 4.65; H17 -2.17 1.00 4.90; C18 -0.33 -3.81 6.48; H19 -0.12 -3.37 5.49; H20 -0.87 -4.75 6.31; H21 0.63 -4.06 6.95; C22 -1.16 -2.87 7.35; H23 -1.39 -3.38 8.31; H24 -2.14 -2.69 6.88; C25 -0.52 -1.55 7.67; C26 0.88 -1.26 7.76; H27 1.69 -1.96 7.56; C28 1.04 0.11 8.12; H29 1.99 0.63 8.25; C30 -0.26 0.69 8.26; H31 -0.48 1.72 8.52; C32 -1.22 -0.34 7.99; H33 -2.30 -0.22 8.00; Ni(l) 1.17 0.11 2.53; Ni(l) -1.33 0.13 2.59"}, "notes": ["Ni(EtCp)2* is bound differently on the clean face (no bond to the slab), so the two faces' values are of unlike states."], "doubts": ["Some of these results are doubtful; see the notes after them."], "notes_on_the_results": {"doubts": ["Ni(EtCp)2* has a moment in r²SCAN+rVV10 that differs from rev-vdW-DF2's by over 2 μB, so that energy may include the slab's own magnetism.", "Ni(EtCp)2* had the program's warning on its electronic state: unconfirmed nonmagnetic state.", "The layer alone has a moment in r²SCAN+rVV10 and RPBE that differs from rev-vdW-DF2's by over 2 μB, so that energy may include the slab's own magnetism.", "The layer alone had the program's warning on its electronic state: unconfirmed state."]}, "run_times": ["a search for a fragment's layers with the learned potential PET-MAD (151 atoms): 4,336 s on 16 vCPUs (AMD EPYC).", "anneals by molecular dynamics, and relaxations with a learned potential, and not DFT (148 atoms): 65 s on one shared H100.", "relaxations with a learned potential, and not DFT, 2 runs (148 to 181 atoms): 2 to 61 s each on one shared H100.", "rev-vdW-DF2 relaxation of a slab in our DFT code, 8 runs (148 to 181 atoms): 333 to 4,450 s each on 16 vCPUs (AMD EPYC, Intel Xeon).", "rev-vdW-DF2 single point on a slab in our DFT code, with a search for lower electronic states, 3 runs (148 to 181 atoms): 835 to 2,854 s each on 32 vCPUs (AMD EPYC, Intel Xeon).", "a search for a fragment's poses with the learned potential PET-MAD (181 atoms): 2,089 s on 16 vCPUs (AMD EPYC).", "r²SCAN+rVV10 single point on a slab in our DFT code, with a search for lower electronic states, 2 runs (148 to 181 atoms): 904 to 1,777 s each on 32 vCPUs (AMD EPYC).", "optB88-vdW single point on a slab in our DFT code, with a search for lower electronic states (148 atoms): 424 s on 32 vCPUs (AMD EPYC).", "RPBE single point on a slab in our DFT code, with a search for lower electronic states (148 atoms): 312 s on 32 vCPUs (AMD EPYC).", "rev-vdW-DF2 single point on a slab in our DFT code, with a search for lower electronic states (148 atoms): 471 s on 16 vCPUs (AMD EPYC).", "a run of our DFT code that needed more memory (181 atoms): 575 s on 16 vCPUs (AMD EPYC).", "rev-vdW-DF2 force constants of an adsorbate by finite differences in our DFT code, 6 runs (181 atoms): 1,410 to 4,366 s each on 16 vCPUs (AMD EPYC, Intel Xeon).", "r²SCAN+rVV10 single point on a slab in our DFT code, with a search for lower electronic states (181 atoms): 670 s on 16 vCPUs (Intel Xeon).", "optB88-vdW single point on a slab in our DFT code, with a search for lower electronic states (181 atoms): 165 s on 16 vCPUs (AMD EPYC).", "RPBE single point on a slab in our DFT code, with a search for lower electronic states (181 atoms): 278 s on 16 vCPUs (Intel Xeon)."]}